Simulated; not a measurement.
{"formula": "LaTa3O9", "space_group": "Pnma", "property": "quasiparticle band gap", "method": {"name": "G₀W₀ from r²SCAN, without phonons or spin–orbit coupling, but for the values that name the coupling", "program": "dft", "known_error": "In our tests on 47 oxides of early transition metals, G₀W₀ from r²SCAN was nearly always too wide: by 0.3 eV on average against ten band gaps, and by 1.2 against 37 edges of absorption. With Ti, V or Cr that is probably partly because our basis is incomplete."}, "notes": ["r²SCAN puts the empty f levels of La among the d levels and mixes the two, which GW on fixed orbitals can't undo. Where those states form the conduction bottom, the gap can come out too wide. In our tests on eleven such crystals, a start from HSE06 gave from 0.7 eV less to 0.5 more than one from r²SCAN, and 0.2 less in the median, where in other wide gaps it gives 0.2 to 0.5 more.", "For the gap with spin–orbit coupling, each band edge is moved as the coupling moves it in r²SCAN.", "Excitons absorb light below this gap: by some tens of meV in a covalent semiconductor, by up to several tenths of an eV in an oxide, and by 1 to 4 eV where molecular ions or separate groups, such as NO₂⁻ or VO₄³⁻, hold them.", "The DFT code gives the quasiparticle levels, and our own scripts extrapolate them in plane waves and k-points and interpolate them onto a denser mesh of k-points.", "Coordinates of k are in the reciprocal axes of the conventional cell."], "values": {"band_gap_eV": 4.6, "gap_type": "indirect, but nearly direct", "valence_top_at": "Γ", "conduction_bottom_at": "zone-boundary point k = (0.5, 0, 0)", "least_direct_gap_eV": 4.62, "least_direct_gap_at": "Γ", "numerical_error_eV": 0.08, "quasiparticle_weight_at_valence_top": 0.76, "quasiparticle_weight_at_conduction_bottom": 0.81, "gap_between_the_same_states_in_r²SCAN_eV": 3.3, "gap_between_the_same_states_with_bare_exchange_eV": 13.4, "band_gap_with_spin_orbit_eV": 4.58, "gap_type_with_spin_orbit": "direct, or nearly so", "conduction_bottom_with_spin_orbit_at": "Γ", "least_direct_gap_with_spin_orbit_eV": 4.58}, "measured": ["Measured on LaTa3O9 (perovskite): band gap 3.87 eV."], "structure": {"cell": {"a": 6.589, "b": 7.685, "c": 12.528}, "sites": [["La", "4c", 0.0486, 0.25, 0.5231], ["Ta", "4a", 0, 0, 0], ["Ta", "8d", 0.2188, 0.0022, 0.2836], ["O", "4c", 0.1918, 0.25, 0.3186], ["O", "4c", 0.2938, 0.25, 0.7959], ["O", "4c", 0.4364, 0.25, 0.5204], ["O", "8d", 0.0271, 0.0327, 0.1565], ["O", "8d", 0.0899, 0.017, 0.6657], ["O", "8d", 0.2165, 0.5278, 0.4568]], "relaxed_in": "r²SCAN", "starting_structure": "a measured one from the Crystallography Open Database"}, "ground_state": {"method": "r²SCAN", "program": "dft", "energy_above_hull_meV_per_atom": 0, "band_gap_eV": 3.3, "band_gap_with_spin_orbit_eV": 3.27, "magnetic_order": "none"}, "notes_on_the_results": {"notes": ["Other k-points, in another valley or along a flat band, lie so near an edge in energy that whether the gap is direct is too close to tell. Taken at face value, the conduction band is about as high at the zone-boundary point k = (0.5, 0, 0.5) as at the zone-boundary point k = (0.5, 0, 0).", "On 8 k-points, with the screening and the empty bands cut off at 100 eV, G₀W₀'s gap is an unconverged 4.21 eV. Extrapolating the mesh, from 4 and 8 points, changes that by 0.00 eV. Extrapolating the basis, by runs with harder PAW files and cutoffs of up to 260 eV on a coarser mesh, and by a remainder that is fitted to higher cutoffs in small cells, changes it by +0.39 eV. The numerical error is about ±0.08 eV, mostly from the basis."]}, "run_times": {"this_property": ["G₀W₀@r²SCAN quasiparticle energies with their ground state, 3 runs (52 atoms): from 35 s (2 k-points, 1,842 bands, 105 eV screening cutoff) to 94 s (8 k-points, 1,648 bands, 100 eV screening cutoff) on 16 vCPUs (AMD EPYC), summing to 2.8 min.", "G₀W₀@r²SCAN quasiparticle energies with their ground state (52 atoms, 2 k-points, 1,648 bands, 100 eV screening cutoff): 4.2 min on 4 vCPUs (Intel Xeon).", "G₀W₀@r²SCAN quasiparticle energies with their ground state, 2 runs (52 atoms, 2 k-points): 2.2 min (3,345 bands, 165 eV screening cutoff) and 7.6 min (6,330 bands, 260 eV screening cutoff) on 60 vCPUs (Intel Xeon).", "r²SCAN single point with band energies (52 atoms, 18 k-points, bands at 2 k-points): 6 s on 16 vCPUs (AMD EPYC).", "r²SCAN+SOC single point with band energies (52 atoms, 18 k-points, with a search for the band edges over many further k-points): 40 s on 16 vCPUs (AMD EPYC).", "Together these used 11 vCPU-hours."]}}